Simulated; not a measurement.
{"formula": "Sr6Rh2Au", "space_group": "P-31m", "property": "plasma frequency and Fermi velocity", "method": {"name": "r²SCAN", "program": "The DFT code and BoltzTraP2 26.3.1", "known_error": "In our tests on 28 metals, its plasma frequencies missed the measured ones by 13% in the median and were mostly too high, most of all in the magnets Fe and FeSn, at 1.7 and 2.6 times the measured."}, "notes": ["BoltzTraP2 interpolated the bands from 231 irreducible k-points. The sums over the Fermi surface are at 300 K, without spin–orbit coupling. The plasma frequency is Drude's, unscreened. All electrons are taken to have one mean free path λ, which isn't calculated. Correlations that make electrons heavier are left out."], "structure": {"cell": {"a": 7.41, "c": 7.168}, "sites": [["Sr", "6k", 0.3441, 0, 0.2317], ["Rh", "2c", "1/3", "2/3", 0], ["Au", "1b", 0, 0, 0.5]], "relaxed_in": "r²SCAN", "starting_structure": "a calculated one from the Alexandria database"}, "values": {"plasma_frequency_eV": 2.15, "rms_fermi_velocity_1e5_m_per_s": 3.34, "resistivity_times_mean_free_path_1e-16_ohm_m2": 38.5, "lowest_plasma_frequency_eV": 2.06, "highest_plasma_frequency_eV": 2.19, "resistivity_times_mean_free_path_along_best_axis_1e-16_ohm_m2": 38.2, "resistivity_times_mean_free_path_along_worst_axis_1e-16_ohm_m2": 38.6}, "ground_state": {"method": "r²SCAN", "program": "dft", "energy_above_hull_meV_per_atom": 42, "magnetic_order": "none"}, "notes_on_the_results": {"notes": ["The plasma frequency is 2.19 eV in the ab plane and 2.06 along c, with a root mean square of 2.15. On their own k-mesh, these sums have 0.60 states per eV and atom at the Fermi level.", "The resistivity times λ is 38.6 × 10⁻¹⁶ Ω m² in the ab plane and 38.2 along c, with a harmonic mean of 38.5."]}, "run_times": {"this_property": ["r²SCAN single point with band energies (9 atoms, 150 k-points, bands at 44 k-points): 20 s on 4 vCPUs (AMD EPYC).", "r²SCAN single point with band energies, 4 runs (9 atoms, 150 k-points): from 11 s (bands at 88 k-points) to 21 s (bands at 320 k-points) on 16 vCPUs (AMD EPYC), summing to 65 s.", "BoltzTraP2, band interpolation and Boltzmann transport, 3 runs (9 atoms, 5 bands): from 2 s (44 irreducible k-points) to 3 s (231 irreducible k-points) on 4 vCPUs (AMD EPYC), summing to 7 s.", "Together these used 19 vCPU-minutes."]}}